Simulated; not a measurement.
{"formula": "Y2NiRh2", "space_group": "Immm", "property": "plasma frequency and Fermi velocity", "method": {"name": "r²SCAN", "program": "The DFT code and BoltzTraP2 26.3.1", "known_error": "In our tests on 28 metals, its plasma frequencies missed the measured ones by 13% in the median and were mostly too high, most of all in the magnets Fe and FeSn, at 1.7 and 2.6 times the measured."}, "notes": ["BoltzTraP2 interpolated the bands from 1024 irreducible k-points. The sums over the Fermi surface are at 300 K, without spin–orbit coupling. The plasma frequency is Drude's, unscreened. All electrons are taken to have one mean free path λ, which isn't calculated. Correlations that make electrons heavier are left out."], "values": {"plasma_frequency_eV": 3.25, "rms_fermi_velocity_1e5_m_per_s": 4.05, "resistivity_times_mean_free_path_1e-16_ohm_m2": 20.3, "lowest_plasma_frequency_eV": 2.72, "highest_plasma_frequency_eV": 3.95, "resistivity_times_mean_free_path_along_best_axis_1e-16_ohm_m2": 14.8, "resistivity_times_mean_free_path_along_worst_axis_1e-16_ohm_m2": 26.1}, "structure": {"cell": {"a": 4.174, "b": 5.549, "c": 8.157}, "sites": [["Y", "4i", 0, 0, 0.2992], ["Ni", "2b", 0, 0.5, 0.5], ["Rh", "4g", 0, 0.2517, 0]], "relaxed_in": "r²SCAN", "starting_structure": "a calculated one from the Alexandria database"}, "ground_state": {"method": "r²SCAN", "program": "dft", "energy_above_hull_meV_per_atom": 67, "magnetic_order": "none"}, "notes_on_the_results": {"notes": ["The plasma frequency is 3.95 eV along a, 2.93 along c and 2.72 along b, with a root mean square of 3.25. On their own k-mesh, these sums have 0.46 states per eV and atom at the Fermi level.", "The resistivity times λ is 14.8 × 10⁻¹⁶ Ω m² along a, 24.0 along c and 26.1 along b, with a harmonic mean of 20.3."]}, "run_times": {"this_property": ["r²SCAN single point with band energies, 4 runs (5 atoms, 576 k-points): from 14 s to 24 s (both of those: bands at 320 k-points) on 4 vCPUs, summing to 74 s.", "r²SCAN single point with band energies (5 atoms, 576 k-points, bands at 1,024 k-points): 12 s on 16 vCPUs (AMD EPYC).", "BoltzTraP2, band interpolation and Boltzmann transport, 3 runs (5 atoms, 4 bands): from 3 s (152 irreducible k-points) to 8 s (1,024 irreducible k-points) on 4 vCPUs (AMD EPYC), summing to 15 s.", "Together these used 9.1 vCPU-minutes."]}}